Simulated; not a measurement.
{"formula": "Sc6TaO12", "space_group": "R-3", "property": "relaxed structure and formation energy", "method": {"name": "r²SCAN", "program": "dft", "known_error": "On oxides and halides in our tests, it missed measured formation enthalpies by 0.07 eV per atom and volumes by 1% on average. Its competing phases and elements may have used one too. Put on one zero, their energies agreed within 0.13 meV per atom in nine of ten, but about one magnetic run in fifty ended in another state."}, "notes": ["A learned potential took the relaxation's first steps, and DFT finished it. No distortion of lower symmetry was looked for, except any that an order of spins or orbitals brings, so the crystal may be unstable against one.", "The values with spin–orbit coupling rest on a further run, with no atom moved and the spins started along c. All the others leave it out.", "The hull is built from a list of measured and predicted phases of these elements, in the same method. Most of those were relaxed by a learned potential and then loosely by DFT, which in a few left the potential's cell as it was.", "In our tests the cohesive energies of 22 transition metals missed by 0.4 eV per atom on average, and a compound carries its elements' errors in proportion.", "The states at the Fermi level are averaged over about 0.1 eV.", "A label such as O1 counts that element's sites, in the structure's order.", "No start had opposed spins.", "The formation energy is relative to hcp Sc (ferromagnetic in r²SCAN, unlike the real metal; the moments lower it by about 40 meV per atom), bcc Ta and O₂ molecules.", "Our list of phases has no other structure of this formula, so none was compared.", "Without a U, r²SCAN can turn an insulating oxide or halide with moments into a metal.", "r²SCAN can give a metal moments that are too large, or that the real one lacks, and can choose the wrong order."], "caution": "Some of these results are doubtful; see the notes after them.", "values": {"formation_energy_eV_per_atom": -3.571, "energy_above_hull_meV_per_atom": 67, "cohesive_energy_eV_per_atom": 7.06, "band_gap_eV": 0.0, "states_at_fermi_level_per_eV_per_atom": 0.43, "unenhanced_sommerfeld_coefficient_mJ_per_K2_per_mol_of_atoms": 1.01, "density_g_per_cm3": 4.91, "volume_Å3_per_atom": 11.43, "magnetic_order": "ferromagnetic", "kind_of_order_is_decided_in_this_method": false, "net_moment_μB_per_formula_unit": 0.99, "formation_energy_with_spin_orbit_eV_per_atom": -3.571, "band_gap_with_spin_orbit_eV": 0.0, "states_at_fermi_level_with_spin_orbit_per_eV_per_atom": 0.43, "dimensions_of_bonding": 3, "is_polar": false, "nearest_neighbours_Å": {"Ta–O": 1.98, "Sc–O": 2.05}, "neighbours": {"Sc": "7 O (6 at 2.05 to 2.19 and 1 at 2.65 Å)", "Ta": "6 O at 1.98 Å [TaO₆ octahedron, angles 85 to 95°]", "O1": "1 Ta at 1.98 Å and 3 Sc (1 at 2.14, 1 at 2.17 and 1 at 2.65 Å)", "O2": "4 Sc at 2.05 to 2.19 Å"}, "shortest_distances_of_other_pairs_Å": {"Sc–Sc": 3.28, "Sc–Ta": 3.45}, "lowest_mixture_of_other_formulas": [{"formula": "Sc2O3", "space_group": "Ia-3", "share_of_atoms": 0.658, "formation_energy_eV_per_atom": -3.857, "structure_is_from": "the Materials Project"}, {"formula": "ScTaO4", "space_group": "P2/c", "share_of_atoms": 0.316, "formation_energy_eV_per_atom": -3.481, "structure_is_from": "the Materials Project"}, {"formula": "O2", "space_group": "C2/m", "share_of_atoms": 0.026, "formation_energy_eV_per_atom": -0.028, "structure_is_from": "the Materials Project"}], "energy_above_that_mixture_meV_per_atom": 67}, "structure": {"cell": {"a": 9.285, "c": 8.728}, "sites": [["Sc", "18f", 0.035, 0.2513, 0.642], ["Ta", "3a", 0, 0, 0], ["O", "18f", 0.0257, 0.1928, 0.8801], ["O", "18f", 0.0258, 0.2146, 0.394]], "relaxed_in": "r²SCAN", "before_relaxation": {"source": "a calculated one from the Alexandria database", "space_group": "R-3", "cell": {"a": 9.369, "c": 8.805}, "sites": [["Sc", "18f", 0.0335, 0.2502, 0.6412], ["Ta", "3a", 0, 0, 0], ["O", "18f", 0.0231, 0.1915, 0.8793], ["O", "18f", 0.025, 0.2142, 0.3937]]}}, "notes_on_the_results": {"notes": ["The magnetic order is undecided, since the lowest states are too close to rank with confidence.", "Its Fermi level lies about 0.2 eV below a gap of about 4.5 eV, with 1 hole between them for every 19 atoms."]}, "run_times": {"relaxation_and_ground_state": ["The learned potential PET-MAD, first guess at the structure, which DFT may not use (19 atoms): 13 s on 4 vCPUs (AMD EPYC).", "r²SCAN single point, 2 runs (19 atoms): 13 s (144 k-points, light settings) and 14 s (54 k-points, spin-polarised) on 4 vCPUs (AMD EPYC).", "r²SCAN single point, 4 runs (19 atoms): from 8 s (144 k-points, spin-polarised, light settings) to 15 s (8×8×8 k-mesh, spin-polarised) on 16 vCPUs (AMD EPYC), summing to 45 s.", "r²SCAN relaxation (19 atoms, 160 k-points, spin-polarised, 5 steps): 14 s on 16 vCPUs (AMD EPYC).", "r²SCAN single point with band energies, 2 runs (19 atoms, 8×8×8 k-mesh, spin-polarised): 17 s (bands at 17 k-points) and 41 s (bands at 202 k-points) on 16 vCPUs (AMD EPYC).", "r²SCAN single point with density of states (19 atoms, 100 k-points, 800-point k-mesh for the density of states, spin-polarised): 14 s on 16 vCPUs (AMD EPYC).", "r²SCAN+SOC single point with density of states (19 atoms, 100 k-points, 800-point k-mesh for the density of states): 2.6 min on 16 vCPUs (AMD EPYC).", "Together these used 80 vCPU-minutes."]}}